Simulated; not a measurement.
{"formula": "Y8BiSb5", "space_group": "I-4", "property": "relaxed structure and formation energy", "method": {"name": "r²SCAN+rVV10", "program": "dft", "known_error": "On compounds with a large volume per atom in our tests, it missed measured formation enthalpies by 0.06 eV per atom and volumes by 1.7% on average. Its competing phases and elements may have used any of our builds. Put on one zero, their energies agreed within 0.13 meV per atom in nine of ten, but about one magnetic run in fifty ended in another state."}, "notes": ["A learned potential took the relaxation's first steps, and DFT finished it. No distortion of lower symmetry was looked for, except any that an order of spins or orbitals brings, so the crystal may be unstable against one.", "The values with spin–orbit coupling rest on a further run, with no atom moved and the spins started along c. All the others leave it out.", "The hull is built from a list of measured and predicted phases of these elements, in the same method. Most of those were relaxed by a learned potential and then loosely by DFT, which in a few left the potential's cell as it was.", "In our tests the cohesive energies of 22 transition metals missed by 0.4 eV per atom on average, and a compound carries its elements' errors in proportion.", "Without spin–orbit coupling, which lowers free atoms of Tl, Pb, Bi and Po, the cohesive energy is too high.", "The states at the Fermi level are averaged over about 0.1 eV.", "A label such as Y1 counts that element's sites, in the structure's order.", "The formation energy is relative to hcp Y (ferromagnetic in r²SCAN+rVV10, unlike the real metal; the moments lower that metal by about 40 meV per Y atom), rhombohedral Bi and rhombohedral Sb.", "Our list of phases has no other structure of this formula, so none was compared."], "caution": "Some of these results are doubtful; see the notes after them.", "values": {"formation_energy_eV_per_atom": -1.164, "energy_above_hull_meV_per_atom": 38, "cohesive_energy_eV_per_atom": 4.83, "band_gap_eV": 0.0, "states_at_fermi_level_per_eV_per_atom": 0.58, "unenhanced_sommerfeld_coefficient_mJ_per_K2_per_mol_of_atoms": 1.36, "density_g_per_cm3": 6.48, "volume_Å3_per_atom": 27.98, "magnetic_order": "ferromagnetic", "kind_of_order_is_decided_in_this_method": true, "net_moment_μB_per_formula_unit": 5.3, "formation_energy_with_spin_orbit_eV_per_atom": -1.16, "band_gap_with_spin_orbit_eV": 0.0, "states_at_fermi_level_with_spin_orbit_per_eV_per_atom": 0.57, "dimensions_of_bonding": 3, "is_polar": false, "nearest_neighbours_Å": {"Y–Sb": 3.07, "Y–Bi": 3.12}, "neighbours": {"Y1": "5 Sb at 3.08 to 3.31 Å, 1 Bi at 3.12 Å and 3 Y (1 at 3.48, 1 at 3.52 and 1 at 3.57 Å)", "Y2": "5 Sb at 3.07 to 3.31 Å, 1 Bi at 3.32 Å and 3 Y (1 at 3.52, 1 at 3.56 and 1 at 3.57 Å)", "Bi": "8 Y (4 at 3.12 and 4 at 3.32 Å)", "Sb1": "8 Y (4 at 3.08 and 4 at 3.29 Å)", "Sb2": "8 Y at 3.07 to 3.31 Å"}, "lowest_mixture_of_other_formulas": [{"formula": "Y5Sb3", "space_group": "P6_3/mcm", "share_of_atoms": 0.571, "formation_energy_eV_per_atom": -1.117, "structure_is_from": "the Materials Project"}, {"formula": "Y5BiSb4", "space_group": "R-3m", "share_of_atoms": 0.357, "formation_energy_eV_per_atom": -1.352, "structure_is_by_analogy": true}, {"formula": "YBi", "space_group": "Fm-3m", "share_of_atoms": 0.071, "formation_energy_eV_per_atom": -1.141, "structure_is_from": "the Materials Project"}], "energy_above_that_mixture_meV_per_atom": 38}, "structure": {"cell": {"a": 9.224, "c": 9.208}, "sites": [["Y", "8g", 0.0726, 0.3259, 0.947], ["Y", "8g", 0.0731, 0.1786, 0.305], ["Bi", "2a", 0, 0, 0], ["Sb", "2c", 0, 0.5, 0.25], ["Sb", "8g", 0.1259, 0.2494, 0.6261]], "relaxed_in": "r²SCAN+rVV10", "before_relaxation": {"source": "a calculated one from the Alexandria database", "space_group": "I-4", "cell": {"a": 9.254, "c": 9.224}, "sites": [["Y", "8g", 0.0724, 0.327, 0.9468], ["Y", "8g", 0.0728, 0.1792, 0.3064], ["Bi", "2a", 0, 0, 0], ["Sb", "2c", 0, 0.5, 0.25], ["Sb", "8g", 0.1266, 0.2495, 0.6269]]}}, "notes_on_the_results": {"notes": ["DFT often gives a metal weak moments that the real one lacks, so this one's may not be real."]}, "run_times": {"relaxation_and_ground_state": ["The learned potential PET-MAD, first guess at the structure, which DFT may not use (14 atoms): 9 s on 4 vCPUs (Intel Xeon).", "r²SCAN+rVV10 single point, 2 runs (14 atoms): 14 s (96 k-points, light settings) and 50 s (3×3×3 k-mesh, spin-polarised) on 4 vCPUs (AMD EPYC).", "r²SCAN+rVV10 single point, 10 runs (spin-polarised): from 14 s (14 atoms, 96 k-points, light settings) to 6.1 min (28 atoms, 128 k-points) on 16 vCPUs (AMD EPYC), summing to 13 min.", "r²SCAN+rVV10 relaxation, 2 runs (spin-polarised): 30 s (14 atoms, 96 k-points, 4 steps) and 3.7 min (28 atoms, 60 k-points, 5 steps) on 16 vCPUs (AMD EPYC).", "r²SCAN+rVV10 single point, 4 runs (14 atoms, 96 k-points, spin-polarised, light settings): 45 s to 2.6 min each on 16 vCPUs (AMD EPYC), summing to 8.1 min.", "r²SCAN+rVV10 single point with band energies, 2 runs (14 atoms, 256 k-points, spin-polarised): 33 s (bands at 3 k-points) and 75 s (bands at 89 k-points) on 16 vCPUs (AMD EPYC).", "r²SCAN+rVV10 single point with density of states (14 atoms, 4×4×4 k-mesh, 8×8×8 k-mesh for the density of states, spin-polarised): 32 s on 16 vCPUs (AMD EPYC).", "r²SCAN+rVV10+SOC single point with density of states (14 atoms, 4×4×4 k-mesh, 8×8×8 k-mesh for the density of states): 2.2 min on 16 vCPUs (AMD EPYC).", "Together these used 8.0 vCPU-hours."]}}